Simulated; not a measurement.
{"formula": "BaAl2Si2O8", "space_group": "P-3", "property": "surface energy and band edges", "of": {"face": "(1 0 -1 1)", "termination": "AlO, with O at 0.57 Å beneath it as cut"}, "method": {"name": "r²SCAN on a slab, with HSE06 for the band edges that are marked so", "program": "dft", "known_error": "In our tests on ten faces, ionisation energies were on average 0.4 eV off in HSE06 and 0.8 in r²SCAN, and up to 1.1 and 1.7 too low (MgO), and seven faces' affinities 0.3 and 0.4 eV off on average, and up to 0.9 and 1.2; the surface energy is untested."}, "notes": ["The cut parts groups that share a corner in the crystal, and leaves the bridging O on only one of them. Such a face may bond again in a way that wasn't found, and lie much lower.", "The band edges are the crystal's own, and leave out the face's states in the gap.", "The cut breaks 4.2 Al–O (1.76 Å) and 4.2 Ba–O (2.81 Å) bonds per nm², for the two new faces together.", "The slab is bare and stoichiometric. A learned potential (PET-OMat) chose its cut and starting positions, from which r²SCAN relaxed it, with its middle held. A reconstruction may have been missed.", "The remaining notes are on the crystal's structure and ground state.", "The gap in r²SCAN is typically 20 to 30% too narrow, by our tests."], "caution": "Some of these results are doubtful; see the notes after them.", "values": {"surface_energy_J_per_m2": 0.93, "ionisation_energy_eV": 7.84, "electron_affinity_eV": 2.25, "ionisation_energy_hse06_eV": 8.67, "electron_affinity_hse06_eV": 1.95, "gap_at_face_eV": 4.33, "filled_surface_states_above_valence_top_eV": 1.25, "tensile_surface_stress_averaged_over_directions_N_per_m": 1.3, "outer_atoms_move_out_from_slab_middle_A": {"O": -0.08, "Al": -0.85}}, "structure": {"cell": {"a": 5.297, "c": 7.826}, "sites": [["Ba", "1a", 0, 0, 0], ["Al", "2d", "1/3", "2/3", 0.2953], ["Si", "2d", "1/3", "2/3", 0.7157], ["O", "2d", "1/3", "2/3", 0.5129], ["O", "6g", 0.0112, 0.4381, 0.7923]], "relaxed_in": "r²SCAN", "starting_structure": "a calculated one from the Materials Project", "slab": {"atoms": 65, "thickness_A": 19.8, "surface_cell": {"a": 5.3, "b": 9.45, "gamma": 73.7}}}, "ground_state": {"method": "r²SCAN", "program": "dft", "energy_above_hull_meV_per_atom": 0, "magnetic_order": "none"}, "notes_on_the_results": {"notes": ["Relaxing moves Al atoms by up to 1.0 Å, so the values are of a face that has rearranged, and may no longer end as it was cut.", "The surface stress isn't converged with thickness: a thinner slab gives 1.6 N/m."]}, "run_times": {"this_property": ["The learned potential PET-OMat, first guess at the structure, which DFT may not use (13 atoms): 6 s on 4 vCPUs (AMD EPYC).", "The learned potential PET-OMat, screening and relaxations of candidate slabs, 3 runs (at most 128 atoms): from 2.0 min (1 face) to 13 min (13 faces) on 16 vCPUs (AMD EPYC), summing to 20 min.", "r²SCAN relaxation in a fixed cell (52 atoms, 8 k-points, cell with vacuum, 7 steps): 4 s on one H100 GPU.", "r²SCAN relaxation in a fixed cell, 7 runs (cell with vacuum): from 34 s (65 atoms, 8 k-points, 7 steps) to 3.4 min (130 atoms, 8 k-points, 8 steps) on 16 vCPUs (AMD EPYC), summing to 9.1 min.", "r²SCAN single point, 13 runs: from 11 s (39 atoms, 6 k-points, cell with vacuum) to 87 s (130 atoms, 8 k-points, cell with vacuum) on 16 vCPUs, summing to 7.5 min.", "r²SCAN single point (26 atoms, 48 k-points): 3 s on one H100 GPU.", "r²SCAN single point, 2 runs: 13 s (13 atoms, 84 k-points) and 30 s (26 atoms, 48 k-points) on 4 vCPUs.", "r²SCAN single point with band energies, 4 runs (cell with vacuum): from 71 s (65 atoms, 12 k-points, bands at 22 k-points) to 3.5 min (130 atoms, 8 k-points, bands at 22 k-points) on 16 vCPUs (AMD EPYC), summing to 8.6 min.", "r²SCAN single point with band energies, 2 runs (13 atoms, bands at 1 k-point): 8 s (48 k-points) and 9 s (24 k-points) on 4 vCPUs (AMD EPYC).", "HSE06 single point (13 atoms, 24 k-points): 4 s on 16 vCPUs (AMD EPYC).", "HSE06 single point, 4 runs (cell with vacuum): from 9.9 min (39 atoms, 6 k-points) to 36 min (78 atoms, 4 k-points) on 16 vCPUs (AMD EPYC), summing to 72 min.", "Together these used 32 vCPU-hours and 7 s of an H100.", "These runs were for 4 cuts of its faces together."]}}